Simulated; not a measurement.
{"formula": "Cu2GaAlO4", "space_group": "P-3m1", "property": "point defect", "of": {"defect": "Cu vacancy"}, "method": {"name": "r²SCAN supercell at one k-point, searched from several starting structures in PBEsol, corrected for its size, and set against HSE06's band edges", "program": "VASP 6.6.1, with our DFT code for the band edges and the permittivity, and pydefect 0.10.1 for the correction"}, "notes": ["Charges from +1 to −1 were calculated, in a supercell of 96 atoms whose images lie 10.1 Å apart. There, at one mean-value k-point, away from Γ, VASP relaxed nine defect structures with PBEsol, and then, with r²SCAN, the best at each charge that the defect held. A relaxation stops, often at its first step in the second functional, once it is predicted to gain under 4 meV more in the first or 8 meV in the second, and that gain is counted. One that runs out of steps may have up to 50 meV left. The size correction (after Kumagai and Oba) uses a static permittivity of 6.8 to 10.7 by axis.", "The remaining notes are on the crystal's structure and ground state.", "r²SCAN binds monovalent Cu in oxides too weakly against divalent Cu and the metal, by about 0.1 eV for each Cu atom in our test against measurement. So it makes Cu₂O unstable against CuO and Cu, though the real one is stable.", "r²SCAN puts Cu's and Ag's filled d levels too high, so such a compound's gap is typically 0.8 to 1.5 eV too narrow, and can close."], "caution": "Some of these results are doubtful; see the notes after them.", "values": {"host_band_gap_eV": 2.89, "stable_charges": [0, -1], "transition_levels": [{"charges": "0/-1", "above_valence_band_eV": 0.16, "below_conduction_band_eV": 2.73, "kind": "probably a shallow acceptor"}], "formation_energy_with_fermi_level_at_valence_band_top_eV": {"0": 1.84, "-1": 1.99}, "formation_energy_with_fermi_level_in_mid_gap_eV": 0.55, "growth_for_these_energies": {"favours_the_defect": "most", "chemical_potentials_from_elements_at_0_K_eV": {"Cu": -0.1}, "in_equilibrium_with": ["the phases into which the crystal would decompose, in its place", "solid CuGaO₂ from the Materials Project", "solid CuO from the Materials Project", "solid Ga₂O₃ from the Materials Project"]}, "opposite_growth": {"chemical_potentials_from_elements_at_0_K_eV": {"Cu": 0.0}, "in_equilibrium_with": ["the phases into which the crystal would decompose, in its place", "elemental Cu"], "adds_to_formation_energy_eV": 0.1}, "unpaired_electrons": {"0": 1, "-1": 0}}, "structure": {"cell": {"a": 2.905, "c": 11.375}, "sites": [["Cu", "2d", "1/3", "2/3", 0.2534], ["Ga", "1a", 0, 0, 0], ["Al", "1b", 0, 0, 0.5], ["O", "2d", "1/3", "2/3", 0.0905], ["O", "2d", "1/3", "2/3", 0.4167]], "relaxed_in": "r²SCAN", "starting_structure": "a calculated one from the Open Quantum Materials Database"}, "ground_state": {"method": "r²SCAN", "program": "our DFT code", "energy_above_hull_meV_per_atom": 10, "magnetic_order": "none"}, "notes_on_the_results": {"notes": ["Aligned by the mean electrostatic potential, HSE06's valence-band top lies 0.84 eV below r²SCAN's, and its conduction-band bottom 0.31 eV above r²SCAN's, whose gap is 1.74 eV with the supercell's settings. Unless it is said below, a deep level stays put while those edges move, so its depth changes by that edge's shift.", "At a charge of 0 the hole has a wide orbital made of the band's own states, so that hole's energy is counted from the valence-band top, and moves with it from r²SCAN to HSE06.", "At a charge of −1, its 2 nearest O (at first 1.86 Å away) move by under 0.05 Å on average. At a charge of 0, with one unpaired electron, its 2 nearest O (at first 1.86 Å away) move by under 0.05 Å on average.", "These energies put the crystal 10 meV per atom above its competing phases of other formulas, which is within the functional's error, so it is taken as level with them, which narrows the chemical potentials' range or fixes them.", "The following capture's numbers are only for information, and aren't settled, since a carrier has a wide orbital, which so small a cell confines. At a charge of 0 the defect can capture an electron from the conduction-band bottom, which frees 2.73 eV. The atoms then move, by 0.2 amu^½ Å in mass-weighted distance, and give 0.13 eV to phonons, so the emission peaks at 2.60 eV. Of that relaxation, 0.11 eV is the correction for the cell's size, mostly for the ions' polarisation beyond it. The motion and its forces are only those within the cell. They relax too little within the cell for the phonons' energy to be told from noise, but by a classical estimate the band is 0.19 eV wide at half its height at 300 K. As it came, that energy is 79 meV, for a Huang–Rhys factor of 1.6, which is only for information. The two states' parabolas cross 13.5 eV up, which is the classical barrier to capture without light. Any error in HSE06's gap passes into these energies.", "With the Fermi level at the valence-band top, the formation energy is 2.11 eV at a charge of +1. By these runs that charge is never stable, and in a larger cell the defect may not keep it.", "O₂ is taken as no richer than at 1000 K and 1 bar, and all else is at 0 K. With the Fermi level less than 0.89 eV below the conduction-band bottom its energy is below zero, so it would form until it had pushed the Fermi level back.", "The level (0/−1) is probably shallow, since nearly all of its depth is the correction for the cell's size. HSE06 often makes so wide a gap too narrow, by a few tenths of an eV or, in the widest, by over 2 eV, so levels may lie further from one edge or both than is given, and one just inside the true gap may be missed. The edges' error also passes into the formation energies of charged states, and of those with a shallow or localised carrier."], "on_the_method": {"known_error": "This sort of defect wasn't checked systematically, but donors' levels deeper than 0.1 eV were 0.4 eV from measured ones on average, and anion vacancies' 0.6 eV; formation energies were 0.5 eV off for Schottky and Frenkel pairs, nearly all in halides, and a like calculation of neutral oxygen vacancies was 0.8 eV off."}}, "run_times": {"this_property": ["Our DFT code, r²SCAN single point (8 atoms, 128 k-points): 5 s on 4 vCPUs (AMD EPYC).", "Our DFT code, HSE06 single point with band energies (8 atoms, 128 k-points, bands at 3 k-points): 24 s on 16 vCPUs (AMD EPYC).", "Our DFT code, r²SCAN single point with band energies (8 atoms, 300 k-points, bands at 4 k-points): 7 s on 4 vCPUs (AMD EPYC).", "Our DFT code, r²SCAN DFPT Γ-point phonons, permittivity and Born charges with their ground state (8 atoms, 225 k-points, further k-points of its own for the field's response): 20 s on 16 vCPUs (AMD EPYC).", "pydefect, finite-size charge corrections, 12 runs: 2 to 3 s each on 4 vCPUs (AMD EPYC), summing to 31 s.", "Its runs, timed or not, include those on the perfect crystal, and any on an element, but not those behind its hull of competing phases."]}}